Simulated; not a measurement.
{"formula": "La6SbP3S2", "space_group": "C2/m", "property": "Bader charges", "method": {"name": "r²SCAN+rVV10, with Bader's analysis of the density", "program": "our DFT code", "known_error": "In our tests on over 100 crystals, our DFT code's and VASP's mean charges of an element differed by 0.01 e in the median, and by about 0.3 e at most, in perchlorates, where our DFT code's match a calculation with all the electrons."}, "notes": ["Sites are numbered by element in the order of the structure's list, and are given only where an element's atoms differ by 0.05 e or more.", "A Bader charge is not an oxidation state: in a salt it's usually smaller, and in an alloy it also counts how the atoms share the space.", "Our own script averages the atoms' charges, and gives any maximum of the density on a bond between two like atoms of a non-metal or metalloid to those atoms.", "Electrons between the atoms, as in an electride, count as an atom's unless the density has a maximum there.", "The values leave out spin–orbit coupling."], "values": {"mean_charges_e": {"La": 1.65, "Sb": -1.58, "P": -1.81, "S": -1.46}, "charges_of_unlike_sites_e": {"La1": 1.7, "La2": 1.66, "La3": 1.61}, "mean_basin_volumes_Å3": {"La": 22.8, "Sb": 40.1, "P": 32.5, "S": 30.9}}, "structure": {"cell": {"a": 18.746, "b": 4.288, "c": 8.617, "beta": 103.66}, "sites": [["La", "4i", 0.1653, 0, 0.5866], ["La", "4i", 0.1724, 0, 0.0821], ["La", "4i", 0.4998, 0, 0.2654], ["Sb", "2a", 0, 0, 0], ["P", "2c", 0, 0, 0.5], ["P", "4i", 0.3337, 0, 0.1699], ["S", "4i", 0.3306, 0, 0.6629]], "relaxed_in": "r²SCAN+rVV10", "starting_structure": "a calculated one from the Alexandria database"}, "ground_state": {"method": "r²SCAN+rVV10", "program": "our DFT code", "energy_above_hull_meV_per_atom": 36, "magnetic_order": "none"}, "run_times": {"this_property": ["Our DFT code, r²SCAN+rVV10 single point with Bader charges (12 atoms, 288 k-points): 18 s on 16 vCPUs (AMD EPYC)."]}}